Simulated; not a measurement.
{"formula": "Ti4O7", "space_group": "P-1", "property": "magnetic order and moments", "units": {"net spin moment": "μB per formula unit", "spin moment of Ti": "μB"}, "notes": ["An atom's calculated moment is the spin within a sphere whose radius is about 0.4 of its shortest bond. That isn't what is measured: in an ionic crystal it leaves out part of the ion's spin, a tenth in one test. So no difference from a measured moment is worked out.", "The measured volume is a single paper's, mostly at room temperature, and other papers' can differ from it by 1 or 2%.", "A ground state's magnetic order is among collinear orders.", "A ground state's net spin moment is of the spins alone.", "A ground state's spin moment of Ti is of the spin within an atomic sphere.", "A hybrid's magnetic order is among a few collinear orders from r²SCAN's search.", "The starting structure is a measured one from the Crystallography Open Database, with 22 atoms in the primitive cell.", "The ground states with a U are in r²SCAN+U (U = 1.4 eV on Ti).", "Each ground state has the lowest of a few collinear magnetic orders, which needn't be the real crystal's.", "A method without structure_from relaxed the crystal itself. Its time sums all of its runs on this crystal, with any search of magnetic orders. A method with structure_from starts from that ground state, whose runs its time leaves out, and so does one with relaxed_again_from, which then relaxes the crystal by its own method. Runs on elements and free atoms, which many crystals share, are mostly left out too. Machines differ, so like runs' times can differ severalfold. K-points are counted before symmetry."], "notes_on_several_methods": [{"methods": ["AM05", "BLYP", "PBE", "PBEsol", "revPBE", "RPBE", "BEEF-vdW", "optB86b-vdW", "optB88-vdW", "PBE+D3", "rev-vdW-DF2", "revPBE+D3", "rVV10", "vdW-DF-cx", "vdW-DF2", "vdW-DF3-opt2", "LAK", "revTPSS", "r²SCAN in our DFT code", "r²SCAN+D3", "r²SCAN+D4", "r²SCAN+rVV10"], "note": "The ground state's runs didn't search the filling of the open d or f shell, so a state of lower energy, perhaps with a gap, may have been missed."}], "calculated": {"the local density approximation": [{"method": "LDA", "program": "our DFT code", "values": {"magnetic order": "none", "net spin moment": 0.0, "spin moment of Ti": 0.0}, "volume_above_measured_percent": -4.6, "vCPU_hours": 4.1, "longest_run": "Our DFT code, LDA relaxation (22 atoms, 175 k-points, 7 steps): 2.0 min on 16 vCPUs (AMD EPYC)"}], "GGAs": [{"method": "AM05", "program": "VASP 6.6.1", "qualified_as": {"magnetic order": "undecided"}, "values": {"magnetic order": "ferromagnetic", "net spin moment": 0.61, "spin moment of Ti": 0.18}, "volume_above_measured_percent": -1.6}, {"method": "BLYP", "program": "our DFT code", "qualified_as": {"magnetic order": "undecided"}, "values": {"magnetic order": "ferromagnetic", "net spin moment": 0.93, "spin moment of Ti": 0.31}, "volume_above_measured_percent": 4.6, "vCPU_hours": 9.2, "longest_run": "Our DFT code, BLYP relaxation (22 atoms, 175 k-points, spin-polarised, 10 steps): 3.8 min on 16 vCPUs (AMD EPYC)"}, {"method": "PBE", "program": "VASP 6.6.1", "qualified_as": {"magnetic order": "undecided"}, "values": {"magnetic order": "ferromagnetic", "net spin moment": 0.88, "spin moment of Ti": 0.28}, "volume_above_measured_percent": 1.7}, {"method": "PBE", "program": "our DFT code", "qualified_as": {"magnetic order": "undecided"}, "values": {"magnetic order": "ferromagnetic", "net spin moment": 0.89, "spin moment of Ti": 0.29}, "volume_above_measured_percent": 1.7, "vCPU_hours": 11, "longest_run": "Our DFT code, PBE relaxation (22 atoms, 175 k-points, spin-polarised, 8 steps): 4.7 min on 16 vCPUs (Intel Xeon)"}, {"method": "PBEsol", "program": "our DFT code", "qualified_as": {"magnetic order": "undecided"}, "values": {"magnetic order": "ferromagnetic", "net spin moment": 0.7, "spin moment of Ti": 0.21}, "volume_above_measured_percent": -1.8, "vCPU_hours": 14, "longest_run": "Our DFT code, PBEsol single point (44 atoms, 224 k-points, spin-polarised): 6.9 min on 16 vCPUs (Intel Xeon)"}, {"method": "PBEsol", "program": "VASP 6.6.1", "qualified_as": {"magnetic order": "undecided"}, "values": {"magnetic order": "ferromagnetic", "net spin moment": 0.69, "spin moment of Ti": 0.21}, "volume_above_measured_percent": -1.8}, {"method": "revPBE", "program": "our DFT code", "qualified_as": {"magnetic order": "undecided", "net spin moment": "in its own antiferromagnetic order"}, "values": {"magnetic order": "antiferromagnetic", "net spin moment": 0.0, "spin moment of Ti": 0.35}, "volume_above_measured_percent": 3.7, "vCPU_hours": 17, "longest_run": "Our DFT code, revPBE relaxation (22 atoms, 175 k-points, spin-polarised, 10 steps): 10 min on 16 vCPUs (Intel Xeon)"}, {"method": "RPBE", "program": "our DFT code", "qualified_as": {"net spin moment": "in its own antiferromagnetic order"}, "values": {"magnetic order": "antiferromagnetic", "net spin moment": 0.0, "spin moment of Ti": 0.37}, "volume_above_measured_percent": 4.5, "vCPU_hours": 17, "longest_run": "Our DFT code, RPBE relaxation (22 atoms, 175 k-points, spin-polarised, 10 steps): 11 min on 16 vCPUs (Intel Xeon)"}], "GGAs with dispersion forces": [{"method": "BEEF-vdW", "program": "VASP 6.6.1", "qualified_as": {"magnetic order": "undecided", "net spin moment": "in its own antiferromagnetic order"}, "values": {"magnetic order": "antiferromagnetic", "net spin moment": 0.0, "spin moment of Ti": 0.38}, "volume_above_measured_percent": 2.8}, {"method": "optB86b-vdW", "program": "VASP 6.6.1", "values": {"magnetic order": "ferromagnetic", "net spin moment": 0.78, "spin moment of Ti": 0.25}, "volume_above_measured_percent": -0.4}, {"method": "optB88-vdW", "program": "VASP 6.6.1", "qualified_as": {"magnetic order": "undecided"}, "values": {"magnetic order": "ferromagnetic", "net spin moment": 0.82, "spin moment of Ti": 0.27}, "volume_above_measured_percent": 0.6}, {"method": "PBE+D3", "program": "our DFT code", "qualified_as": {"magnetic order": "undecided"}, "values": {"magnetic order": "ferromagnetic", "net spin moment": 0.81, "spin moment of Ti": 0.26}, "volume_above_measured_percent": -0.5, "vCPU_hours": 30, "longest_run": "Our DFT code, PBE+D3 relaxation (44 atoms, 252 k-points, spin-polarised, 2 steps): 31 min on 32 vCPUs (AMD EPYC)"}, {"method": "rev-vdW-DF2", "program": "VASP 6.6.1", "values": {"magnetic order": "ferromagnetic", "net spin moment": 0.78, "spin moment of Ti": 0.24}, "volume_above_measured_percent": -0.1}, {"method": "revPBE+D3", "program": "our DFT code", "qualified_as": {"magnetic order": "undecided"}, "values": {"magnetic order": "ferromagnetic", "net spin moment": 0.83, "spin moment of Ti": 0.28}, "volume_above_measured_percent": -0.8, "vCPU_hours": 24, "longest_run": "Our DFT code, revPBE+D3 relaxation (44 atoms, 252 k-points, spin-polarised, 6 steps): 29 min on 16 vCPUs (Intel Xeon)"}, {"method": "rVV10", "program": "VASP 6.6.1", "qualified_as": {"magnetic order": "undecided"}, "values": {"magnetic order": "ferromagnetic", "net spin moment": 0.84, "spin moment of Ti": 0.27}, "volume_above_measured_percent": 2.6}, {"method": "vdW-DF-cx", "program": "VASP 6.6.1", "qualified_as": {"magnetic order": "undecided"}, "values": {"magnetic order": "ferromagnetic", "net spin moment": 0.75, "spin moment of Ti": 0.23}, "volume_above_measured_percent": -1.2}, {"method": "vdW-DF2", "program": "VASP 6.6.1", "values": {"magnetic order": "ferromagnetic", "net spin moment": 0.98, "spin moment of Ti": 0.32}, "volume_above_measured_percent": 6.2}, {"method": "vdW-DF3-opt2", "program": "VASP 6.6.1", "qualified_as": {"magnetic order": "undecided"}, "values": {"magnetic order": "ferromagnetic", "net spin moment": 0.76, "spin moment of Ti": 0.23}, "volume_above_measured_percent": -0.5}], "meta-GGAs": [{"method": "LAK", "program": "VASP 6.6.1", "qualified_as": {"magnetic order": "undecided"}, "values": {"magnetic order": "ferromagnetic", "net spin moment": 2.0, "spin moment of Ti": 0.41}, "volume_above_measured_percent": 2.4}, {"method": "MS2", "program": "VASP 6.6.1", "qualified_as": {"net spin moment": "in its own antiferromagnetic order"}, "values": {"magnetic order": "antiferromagnetic", "net spin moment": 0.0, "spin moment of Ti": 0.34}, "volume_above_measured_percent": 0.0}, {"method": "revTPSS", "program": "VASP 6.6.1", "qualified_as": {"magnetic order": "undecided"}, "values": {"magnetic order": "ferromagnetic", "net spin moment": 0.84, "spin moment of Ti": 0.29}, "volume_above_measured_percent": 0.2}, {"method": "r²SCAN", "program": "our DFT code", "qualified_as": {"net spin moment": "in its own antiferromagnetic order"}, "values": {"magnetic order": "antiferromagnetic", "net spin moment": 0.0, "spin moment of Ti": 0.36}, "volume_above_measured_percent": -0.1, "vCPU_hours": 26, "longest_run": "Our DFT code, r²SCAN single point with band energies (44 atoms, 216 k-points, bands at 274 k-points, spin-polarised): 8.7 min on 16 vCPUs (Intel Xeon)"}, {"method": "r²SCAN", "program": "VASP 6.6.1", "qualified_as": {"net spin moment": "in its own antiferromagnetic order"}, "values": {"magnetic order": "antiferromagnetic", "net spin moment": 0.0, "spin moment of Ti": 0.3}, "volume_above_measured_percent": -0.1}, {"method": "r²SCAN+D3", "program": "our DFT code", "qualified_as": {"net spin moment": "in its own antiferromagnetic order"}, "values": {"magnetic order": "antiferromagnetic", "net spin moment": 0.0, "spin moment of Ti": 0.36}, "volume_above_measured_percent": -1.1, "vCPU_hours": 40, "longest_run": "Our DFT code, r²SCAN+D3 relaxation (44 atoms, 224 k-points, spin-polarised, 6 steps): 24 min on 16 vCPUs (Intel Xeon)"}, {"method": "r²SCAN+D4", "program": "our DFT code", "qualified_as": {"net spin moment": "in its own antiferromagnetic order"}, "values": {"magnetic order": "antiferromagnetic", "net spin moment": 0.0, "spin moment of Ti": 0.36}, "volume_above_measured_percent": -0.9, "vCPU_hours": 36, "longest_run": "Our DFT code, r²SCAN+D4 relaxation (44 atoms, 90 k-points, spin-polarised, 8 steps): 23 min on 16 vCPUs (Intel Xeon)"}, {"method": "r²SCAN+rVV10", "program": "our DFT code", "qualified_as": {"net spin moment": "in its own antiferromagnetic order"}, "values": {"magnetic order": "antiferromagnetic", "net spin moment": 0.0, "spin moment of Ti": 0.36}, "volume_above_measured_percent": -0.9, "vCPU_hours": 40, "longest_run": "Our DFT code, r²SCAN+rVV10 relaxation (44 atoms, 256 k-points, spin-polarised, 6 steps): 22 min on 16 vCPUs (Intel Xeon)"}, {"method": "SCAN", "program": "VASP 6.6.1", "qualified_as": {"net spin moment": "in its own antiferromagnetic order"}, "values": {"magnetic order": "antiferromagnetic", "net spin moment": 0.0, "spin moment of Ti": 0.29}, "volume_above_measured_percent": -0.6}], "functionals with a Hubbard U": [{"method": "r²SCAN+U", "program": "our DFT code", "qualified_as": {"net spin moment": "in its own antiferromagnetic order"}, "values": {"magnetic order": "antiferromagnetic", "net spin moment": 0.0, "spin moment of Ti": 0.61}, "volume_above_measured_percent": 1.7, "vCPU_hours": 38, "H100_GPU_hours": 0.014, "longest_run": "Our DFT code, r²SCAN+U relaxation (22 atoms, 175 k-points, spin-polarised, 15 steps): 23 min on 16 vCPUs (AMD EPYC)", "notes_on_the_results": {"notes": ["Its relaxed structure has space group P1."]}}, {"method": "PBEsol with its own U and V", "program": "our DFT code", "structure_from": "r²SCAN+U", "calculation": "linear response for U and V", "magnetic_order_of_its_ground_state": "antiferromagnetic", "values": {"spin moment of Ti": 0.7}, "vCPU_hours": 39, "longest_run": "Our DFT code, PBEsol+U+V self-consistent Hubbard parameters by DFPT with ground states and bands (44 atoms, 6 k-points, 4-point q-mesh, spin-polarised): 39 min on 60 vCPUs (AMD EPYC)", "notes_on_the_results": {"notes": ["Its relaxed structure has space group P1."]}}], "hybrid functionals": [{"method": "B3LYP", "program": "our DFT code", "qualified_as": {"magnetic order": "undecided"}, "values": {"magnetic order": "ferrimagnetic", "net spin moment": 1.0, "spin moment of Ti": 0.66}, "volume_above_measured_percent": 3.3, "vCPU_hours": 509, "longest_run": "Our DFT code, B3LYP relaxation (44 atoms, 12 k-points, spin-polarised, 15 steps): 5.1 h on 16 vCPUs (Intel Xeon)"}, {"method": "HSE06", "program": "our DFT code", "qualified_as": {"magnetic order": "undecided"}, "values": {"magnetic order": "ferrimagnetic", "net spin moment": 1.0, "spin moment of Ti": 0.66}, "volume_above_measured_percent": 0.8, "vCPU_hours": 471, "longest_run": "Our DFT code, HSE06 relaxation (44 atoms, 12 k-points, spin-polarised, 15 steps): 4.9 h on 16 vCPUs (Intel Xeon)"}, {"method": "HSE06+D3", "program": "our DFT code", "qualified_as": {"magnetic order": "undecided"}, "values": {"magnetic order": "ferrimagnetic", "net spin moment": 1.0, "spin moment of Ti": 0.64}, "volume_above_measured_percent": -1.7, "vCPU_hours": 427, "longest_run": "Our DFT code, HSE06+D3 relaxation (44 atoms, 12 k-points, spin-polarised, 14 steps): 3.0 h on 16 vCPUs (Intel Xeon)"}, {"method": "HSEsol", "program": "our DFT code", "qualified_as": {"magnetic order": "undecided"}, "values": {"magnetic order": "ferrimagnetic", "net spin moment": 1.0, "spin moment of Ti": 0.63}, "volume_above_measured_percent": -1.7, "vCPU_hours": 384, "longest_run": "Our DFT code, HSEsol relaxation (44 atoms, 12 k-points, spin-polarised, 13 steps): 3.2 h on 16 vCPUs (Intel Xeon)"}, {"method": "PBE0", "program": "our DFT code", "values": {"magnetic order": "ferrimagnetic", "net spin moment": 1.0, "spin moment of Ti": 0.66}, "volume_above_measured_percent": 0.8, "vCPU_hours": 437, "longest_run": "Our DFT code, PBE0 relaxation (44 atoms, 12 k-points, spin-polarised, 16 steps): 3.9 h on 16 vCPUs (Intel Xeon)"}, {"method": "r²SCAN0", "program": "our DFT code", "values": {"magnetic order": "ferrimagnetic", "net spin moment": 1.0, "spin moment of Ti": 0.69}, "volume_above_measured_percent": 0.0, "vCPU_hours": 452, "longest_run": "Our DFT code, r²SCAN0 relaxation (44 atoms, 12 k-points, spin-polarised, 12 steps): 4.1 h on 16 vCPUs (Intel Xeon)"}, {"method": "r²SCANh", "program": "our DFT code", "qualified_as": {"net spin moment": "in its own antiferromagnetic order"}, "values": {"magnetic order": "antiferromagnetic", "net spin moment": 0.0, "spin moment of Ti": 0.5}, "volume_above_measured_percent": -0.3, "vCPU_hours": 371, "longest_run": "Our DFT code, r²SCANh relaxation (44 atoms, 12 k-points, spin-polarised, 14 steps): 2.0 h on 16 vCPUs (AMD EPYC)"}]}, "without_a_value": [{"methods": ["r²SCAN-L in VASP"], "why": "Our set-up doesn't run it."}, {"methods": ["OFR2 in VASP"], "why": "Our set-up doesn't run it."}, {"methods": ["linear response for U and V in r²SCAN"], "why": "Our set-up doesn't run it: At this cell's size and symmetry, the linear response could outlast the time that a run is given here."}]}